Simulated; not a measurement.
{"formula": "MgPd2PtO6", "space_group": "Cmmm", "property": "self-trapping of a carrier as a small polaron", "of": {"carrier": "electron"}, "method": {"name": "r²SCAN supercell at one k-point, searched from several distortions in PBEsol, with the carrier's self-interaction avoided by taking its energy from an orbital of the distorted, neutral cell and its forces from a run with a twentieth of it", "program": "VASP 6.6.1, with our DFT code for the permittivities", "known_error": "In 34 cases in oxides and halides, of which only three were free holes, it agreed with measurement on whether a carrier traps itself."}, "notes": ["A starting distortion around a single atom was calculated for Pd and Pt, and for no other element.", "Only a few of the crystal's bonds and sites were distorted, so a trap elsewhere isn't ruled out.", "The values leave out spin–orbit coupling."], "caution": "The crystal's structure or ground state is in some doubt; see the notes after the results.", "structure": {"cell": {"a": 7.094, "b": 9.887, "c": 3.153}, "sites": [["Mg", "2a", 0, 0, 0], ["Pd", "4f", 0.25, 0.25, 0.5], ["Pt", "2b", 0.5, 0, 0], ["O", "4j", 0, 0.149, 0.5], ["O", "8p", 0.2101, 0.3737, 0]], "relaxed_in": "r²SCAN", "starting_structure": "a calculated one from the Open Quantum Materials Database"}, "values": {"trapping_energy_eV": 0.0}, "ground_state": {"method": "r²SCAN", "program": "our DFT code", "energy_above_hull_meV_per_atom": 39, "magnetic_order": "none"}, "notes_on_the_results": {"notes": ["The supercell has 80 atoms, and its images lie 9.5 Å apart. In that cell, at one mean-value k-point, away from Γ, VASP relaxed three starting distortions with PBEsol, in which none bound the electron, and then the likeliest of them with r²SCAN. In r²SCAN, at that k-point, the undistorted cell's lowest empty orbital is 52% on Pd, 40% on O and 8% on Pt, counting only what lies within spheres about the atoms, which would miss much of it if it is s-like.", "No self-trapped electron was found. From the likeliest starting structure it spread too far to count as localised in both functionals, even when the forces that it exerts on the atoms were artificially increased. So the trapping energy is given as 0. A large polaron, wider than the cell, isn't ruled out.", "The remaining notes are on the crystal's structure and ground state.", "In r²SCAN, a gap as narrow as this crystal's is often half the real one, or less.", "Spin–orbit coupling takes the ground state's density of states at the Fermi level from 0.00 to 0.06 per eV per atom."]}, "run_times": {"this_property": ["Our DFT code, r²SCAN single point, 2 runs (10 atoms): 8 s (105 k-points) and 12 s (360 k-points) on 4 vCPUs (AMD EPYC).", "Our DFT code, r²SCAN DFPT permittivity and Born charges with their ground state (10 atoms, 105 k-points): 1.7 min on 16 vCPUs (AMD EPYC).", "Our DFT code, r²SCAN DFPT Γ-point phonons with their ground state (10 atoms, 105 k-points): 9.4 min on 16 vCPUs (AMD EPYC).", "pydefect, finite-size charge corrections: 2 s on 4 vCPUs (Intel Xeon)."]}}